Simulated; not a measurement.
{"material": "amorphous Tm₂O₃ on InP", "family": "amorphous insulators on silicon, germanium and other cubic channels", "design": {"channel": "InP", "host": "Tm", "guest": null, "share": 0.4, "nitrogen": 0}, "what": "one periodic stack of amorphous Tm₂O₃ and InP(001), with two interfaces", "formula": "In48Tm54O93P40", "method": "A stack is periodic, with two abrupt interfaces on InP(001), and has no native oxide, interlayer, hydrogen or fixed charge. Both of the channel's faces end in In. The insulator has just enough extra anions to take the electrons of the faces' cut bonds. The insulator was melted and quenched between the faces by the learned potential PET-MAD, with every mass set to 25 u, under restraints that keep the channel whole, its back bonds free of anions, the anions apart and the film unpolarised. Then r²SCAN relaxed it for up to about eight steps at one k-point, with the channel's inner planes held, and lined up the two sides by the potentials at their atoms. The insulator's edges are medians over 6 cells of the glass alone, which PET-MAD quenched and r²SCAN relaxed. They are from PBE0 with 1/ε∞ of exact exchange, in one snapshot of PET-MAD's zero-point and 300 K vibrations. The channel's edges are HSE06's at r²SCAN's lattice, with the valence edge raised as spin–orbit coupling raises r²SCAN's. The code is our DFT code, but for the channel's lattice and spin–orbit shift and the glass's ε∞, which are VASP's.", "check_against_measurements": {"summary": "This method failed its check, against internal photoemission from one group on 12 channels and photoemission from seven groups on silicon. Between channels, a change in the insulator's conduction edge over the channel's valence edge was 0.68 eV off (root mean square), where 0.5 was allowed and predicting no change gives 0.70. A change of insulator was 0.69 eV off for electrons, against 0.64, and 0.87 for holes, against 0.92. Without silica, both were about twice as far off as predicting no change. Against internal photoemission, the conduction edges of insulators other than silica lay 0.5 eV too low on silicon, on average, and 0.5 eV too high on germanium. Barriers for holes were 0.7 eV too high on average, and Al₂O₃'s and HfO₂'s on silicon 0.9 to 2.3 eV too high. Nine of the alloy channels weren't compared, SiGe among them. The channel's gap, which the barrier for electrons subtracts, is unchecked, as are the density, the permittivity and the bonds.", "properties": {}}, "known_limit": "Where our DFT code holds a lanthanide's 4f shell in the core, it uses pslibrary's PAW files with an added f projector. That projector was set by agreement with VASP, so a repeat in VASP isn't wholly independent.", "caveats": ["The potential feels no long-range field, and it sets where the ions near the interface end up, and so the interface's dipole. Melting eight pairs again in r²SCAN moved their mean barriers by up to 0.7 eV, and the standard errors leave that out.", "A stack has a gap if r²SCAN gives it over 0.3 eV at its one k-point. The others are averaged in, and the mean is unsound if they are the majority.", "The learned potential treated Tm as Lu. DFT has Tm with its 4f shell in the core, so the edges leave out any 4f levels.", "By our own rule, a cell is partly crystallised if its cations' strongest Bragg peak is over half a perfect crystal's. Glassy ones have 0.15 to 0.4 of it, and some lie between.", "The hybrid's gaps of these glasses can miss those of real films by about 2 eV either way. Silica's is 9.9 eV against a measured 8.9 (Afanas'ev and Stesmans, 2000)."], "this_stack": {"electron_barrier_ev": 2.185, "hole_barrier_ev": 2.143, "r2scan_gap_at_one_k_point_ev": 1.794}, "mean_of_all_stacks": {"electron_barrier_ev": 2.398, "hole_barrier_ev": 1.93, "percent_with_a_gap": 100.0}, "partly_crystallised": false, "strongest_bragg_peak_of_the_cations": 0.275, "mean_atom_of_the_channel_faces": {"bonds_to_insulator_anions": 2.312, "bonds_to_insulator_cations": 0.0, "bonds_along_the_face": 0.0, "share_with_under_four_bonds": 0.0}, "largest_force_left_ev_angstrom": 0.556, "quench_ps": 13.8, "structure_from_learned_potential": {"lattice_angstrom": [[11.81, 0.0, 0.0], [0.0, 11.81, 0.0], [0.0, 0.0, 31.584]], "sites_fractional": [["In", 0.9734, 0.9715, 0.4697], ["In", 0.2634, 0.2619, 0.4582], ["In", 0.0211, 0.5375, 0.4747], ["In", 0.2387, 0.7597, 0.4616], ["In", 0.4611, 0.9744, 0.4769], ["In", 0.7558, 0.2533, 0.4667], ["In", 0.4938, 0.5208, 0.4731], ["In", 0.7389, 0.7519, 0.4616], ["P", 0.1183, 0.3869, 0.4218], ["P", 0.3825, 0.1189, 0.42], ["P", 0.1139, 0.8833, 0.4166], ["P", 0.3719, 0.6312, 0.4202], ["P", 0.6243, 0.386, 0.4248], ["P", 0.8762, 0.1202, 0.4226], ["P", 0.6101, 0.8835, 0.4217], ["P", 0.8754, 0.622, 0.4207], ["In", 0.0013, 0.2509, 0.3751], ["In", 0.2506, 0.0031, 0.3732], ["In", 0.9962, 0.7473, 0.3729], ["In", 0.2497, 0.501, 0.3736], ["In", 0.5058, 0.2537, 0.3755], ["In", 0.7462, 0.9989, 0.3746], ["In", 0.5003, 0.7518, 0.3733], ["In", 0.7498, 0.4992, 0.3743], ["P", 0.125, 0.125, 0.3272], ["P", 0.375, 0.375, 0.3272], ["P", 0.125, 0.625, 0.3272], ["P", 0.375, 0.875, 0.3272], ["P", 0.625, 0.125, 0.3272], ["P", 0.875, 0.375, 0.3272], ["P", 0.625, 0.625, 0.3272], ["P", 0.875, 0.875, 0.3272], ["In", 0.0, 0.0, 0.2804], ["In", 0.25, 0.25, 0.2804], ["In", 0.0, 0.5, 0.2804], ["In", 0.25, 0.75, 0.2804], ["In", 0.5, 0.0, 0.2804], ["In", 0.75, 0.25, 0.2804], ["In", 0.5, 0.5, 0.2804], ["In", 0.75, 0.75, 0.2804], ["P", 0.125, 0.375, 0.2337], ["P", 0.375, 0.125, 0.2337], ["P", 0.125, 0.875, 0.2337], ["P", 0.375, 0.625, 0.2337], ["P", 0.625, 0.375, 0.2337], ["P", 0.875, 0.125, 0.2337], ["P", 0.625, 0.875, 0.2337], ["P", 0.875, 0.625, 0.2337], ["In", 0.0, 0.25, 0.187], ["In", 0.25, 0.0, 0.187], ["In", 0.0, 0.75, 0.187], ["In", 0.25, 0.5, 0.187], ["In", 0.5, 0.25, 0.187], ["In", 0.75, 0.0, 0.187], ["In", 0.5, 0.75, 0.187], ["In", 0.75, 0.5, 0.187], ["P", 0.125, 0.125, 0.1402], ["P", 0.375, 0.375, 0.1402], ["P", 0.125, 0.625, 0.1402], ["P", 0.375, 0.875, 0.1402], ["P", 0.625, 0.125, 0.1402], ["P", 0.875, 0.375, 0.1402], ["P", 0.625, 0.625, 0.1402], ["P", 0.875, 0.875, 0.1402], ["In", 0.004, 0.9919, 0.0951], ["In", 0.2567, 0.2473, 0.0946], ["In", 0.0068, 0.4951, 0.0935], ["In", 0.2501, 0.7485, 0.094], ["In", 0.5024, 0.0014, 0.0927], ["In", 0.7515, 0.2452, 0.0934], ["In", 0.4986, 0.5056, 0.092], ["In", 0.7454, 0.7524, 0.0916], ["P", 0.1445, 0.38, 0.0479], ["P", 0.3775, 0.125, 0.0459], ["P", 0.1217, 0.8659, 0.0466], ["P", 0.3705, 0.6303, 0.0425], ["P", 0.6282, 0.3774, 0.0469], ["P", 0.871, 0.1057, 0.0479], ["P", 0.6222, 0.8797, 0.0413], ["P", 0.8779, 0.6223, 0.0462], ["In", 0.0293, 0.2225, 0.017], ["In", 0.2397, 0.0029, 0.0028], ["In", 0.0159, 0.7193, 0.9978], ["In", 0.2604, 0.5015, 0.9903], ["In", 0.4893, 0.2666, 0.0003], ["In", 0.7776, 0.965, 0.9915], ["In", 0.4582, 0.7892, 0.9983], ["In", 0.7899, 0.4631, 0.0046], ["O", 0.9663, 0.7316, 0.6993], ["O", 0.1389, 0.2158, 0.6915], ["O", 0.7933, 0.1017, 0.5755], ["O", 0.9338, 0.0297, 0.8455], ["O", 0.4306, 0.0849, 0.5316], ["O", 0.9136, 0.3317, 0.9862], ["O", 0.634, 0.3482, 0.7639], ["O", 0.6665, 0.4873, 0.821], ["O", 0.5073, 0.4315, 0.8869], ["O", 0.6476, 0.3975, 0.5404], ["O", 0.2279, 0.4902, 0.7253], ["Tm", 0.4593, 0.0699, 0.7061], ["Tm", 0.3052, 0.5266, 0.6589], ["O", 0.1016, 0.1466, 0.5981], ["O", 0.8331, 0.0273, 0.6559], ["Tm", 0.0205, 0.2882, 0.7393], ["O", 0.4111, 0.9057, 0.6856], ["Tm", 0.5797, 0.6283, 0.6503], ["O", 0.806, 0.4627, 0.9391], ["Tm", 0.8286, 0.42, 0.6674], ["O", 0.7596, 0.1153, 0.7921], ["O", 0.2573, 0.9496, 0.5984], ["O", 0.8755, 0.2894, 0.514], ["Tm", 0.4095, 0.8892, 0.8997], ["Tm", 0.2928, 0.3098, 0.7292], ["Tm", 0.8011, 0.2217, 0.9452], ["O", 0.9366, 0.8193, 0.7822], ["Tm", 0.0637, 0.7734, 0.6439], ["Tm", 0.7772, 0.2984, 0.5744], ["Tm", 0.6659, 0.8081, 0.9063], ["O", 0.134, 0.6544, 0.7897], ["O", 0.6308, 0.6405, 0.4988], ["Tm", 0.0786, 0.4168, 0.8338], ["Tm", 0.0043, 0.5132, 0.5791], ["O", 0.346, 0.9042, 0.9661], ["O", 0.8029, 0.8309, 0.9505], ["O", 0.9872, 0.098, 0.7436], ["O", 0.0282, 0.5574, 0.876], ["O", 0.1794, 0.0887, 0.86], ["O", 0.1872, 0.4828, 0.6058], ["Tm", 0.3096, 0.5647, 0.7868], ["Tm", 0.439, 0.2823, 0.631], ["O", 0.2629, 0.4425, 0.8341], ["O", 0.6669, 0.688, 0.5879], ["O", 0.0731, 0.9482, 0.6623], ["O", 0.3006, 0.7424, 0.8763], ["O", 0.0578, 0.6792, 0.5897], ["Tm", 0.0902, 0.0841, 0.8024], ["O", 0.0904, 0.5673, 0.9673], ["Tm", 0.3421, 0.7584, 0.7083], ["O", 0.6585, 0.8183, 0.7801], ["Tm", 0.7408, 0.8386, 0.6216], ["O", 0.7601, 0.2752, 0.6425], ["O", 0.0125, 0.4369, 0.6806], ["Tm", 0.3451, 0.1259, 0.8287], ["Tm", 0.5098, 0.4059, 0.8173], ["Tm", 0.115, 0.3299, 0.6391], ["Tm", 0.1215, 0.1806, 0.9108], ["O", 0.8621, 0.8456, 0.4944], ["Tm", 0.515, 0.7234, 0.5487], ["Tm", 0.0723, 0.5812, 0.7265], ["O", 0.382, 0.1052, 0.6455], ["O", 0.2897, 0.3492, 0.6612], ["Tm", 0.8186, 0.1079, 0.7205], ["O", 0.5676, 0.9855, 0.9008], ["Tm", 0.2835, 0.4615, 0.5456], ["Tm", 0.5531, 0.1651, 0.8973], ["O", 0.8111, 0.6248, 0.783], ["O", 0.4437, 0.6182, 0.6989], ["Tm", 0.7035, 0.4475, 0.8846], ["Tm", 0.2114, 0.8208, 0.8185], ["Tm", 0.9456, 0.0277, 0.6036], ["O", 0.1779, 0.1735, 0.5058], ["O", 0.1122, 0.6807, 0.4962], ["O", 0.3534, 0.9453, 0.8377], ["O", 0.9119, 0.8506, 0.5988], ["O", 0.8515, 0.0517, 0.9405], ["Tm", 0.9891, 0.7734, 0.5381], ["Tm", 0.6219, 0.0455, 0.5482], ["Tm", 0.9345, 0.898, 0.9022], ["Tm", 0.4253, 0.9197, 0.6188], ["O", 0.3503, 0.762, 0.7743], ["O", 0.0022, 0.4609, 0.7714], ["Tm", 0.5408, 0.4282, 0.7138], ["Tm", 0.1979, 0.0707, 0.6464], ["O", 0.8235, 0.9342, 0.7347], ["Tm", 0.8105, 0.9342, 0.8055], ["Tm", 0.6845, 0.1167, 0.6382], ["O", 0.8618, 0.398, 0.8415], ["Tm", 0.4836, 0.8725, 0.7971], ["O", 0.5589, 0.8857, 0.526], ["O", 0.7167, 0.2496, 0.8848], ["O", 0.9768, 0.3312, 0.5936], ["O", 0.9063, 0.5927, 0.5275], ["Tm", 0.9616, 0.6848, 0.824], ["Tm", 0.0416, 0.2605, 0.5363], ["Tm", 0.8014, 0.441, 0.7792], ["Tm", 0.3312, 0.3792, 0.9029], ["O", 0.6155, 0.2063, 0.9601], ["Tm", 0.9903, 0.437, 0.9299], ["O", 0.2432, 0.1895, 0.7776], ["O", 0.6345, 0.1048, 0.7049], ["O", 0.054, 0.9562, 0.5303], ["O", 0.5797, 0.2019, 0.5897], ["Tm", 0.2353, 0.0188, 0.5366], ["O", 0.1019, 0.4315, 0.5255], ["O", 0.633, 0.1651, 0.4994], ["O", 0.9521, 0.2487, 0.9051], ["O", 0.4891, 0.4583, 0.6456], ["O", 0.0513, 0.8, 0.9429], ["O", 0.6927, 0.7565, 0.6754], ["O", 0.5104, 0.2206, 0.8288], ["O", 0.3682, 0.1982, 0.8948], ["O", 0.4598, 0.2557, 0.7076], ["Tm", 0.4529, 0.6255, 0.889], ["Tm", 0.6488, 0.6655, 0.8212], ["Tm", 0.7355, 0.5554, 0.5478], ["O", 0.5324, 0.793, 0.8548], ["O", 0.367, 0.3251, 0.5732], ["O", 0.6565, 0.6284, 0.888], ["O", 0.8212, 0.4847, 0.6019], ["O", 0.3038, 0.5581, 0.9268], ["O", 0.8109, 0.8123, 0.8598], ["O", 0.5059, 0.7537, 0.9371], ["O", 0.0658, 0.7971, 0.8607], ["O", 0.3809, 0.3726, 0.49], ["Tm", 0.0101, 0.9153, 0.729], ["O", 0.4732, 0.0432, 0.7726], ["Tm", 0.7911, 0.7547, 0.7326], ["O", 0.8495, 0.3024, 0.7274], ["O", 0.6075, 0.9607, 0.612], ["Tm", 0.8651, 0.2102, 0.8448], ["O", 0.1498, 0.9325, 0.7708], ["O", 0.4085, 0.5858, 0.5294], ["Tm", 0.6024, 0.1765, 0.7734], ["O", 0.6948, 0.5161, 0.6954], ["O", 0.3645, 0.3624, 0.9712], ["O", 0.1455, 0.3561, 0.9047], ["O", 0.4521, 0.7401, 0.6137], ["Tm", 0.1504, 0.6748, 0.9075], ["O", 0.1295, 0.1216, 0.9747], ["O", 0.1991, 0.6857, 0.6782], ["O", 0.3139, 0.8868, 0.4982], ["O", 0.0215, 0.2536, 0.8091], ["O", 0.4112, 0.4257, 0.7616], ["Tm", 0.5015, 0.2723, 0.5302], ["O", 0.4684, 0.5914, 0.8207]]}, "structure_after_r2scan": {"lattice_angstrom": [[11.81, 0.0, 0.0], [0.0, 11.81, 0.0], [0.0, 0.0, 31.584]], "sites_fractional": [["In", 0.9684, 0.971, 0.4731], ["In", 0.2581, 0.259, 0.4586], ["In", 0.0195, 0.5399, 0.4762], ["In", 0.238, 0.7642, 0.4625], ["In", 0.4613, 0.9834, 0.482], ["In", 0.7418, 0.2543, 0.4655], ["In", 0.4922, 0.5107, 0.4756], ["In", 0.7388, 0.7523, 0.4629], ["P", 0.1164, 0.3887, 0.4223], ["P", 0.3798, 0.1174, 0.4211], ["P", 0.1087, 0.886, 0.4181], ["P", 0.3712, 0.6296, 0.423], ["P", 0.6166, 0.3862, 0.4235], ["P", 0.8753, 0.1225, 0.4249], ["P", 0.6072, 0.8844, 0.4244], ["P", 0.8748, 0.6244, 0.422], ["In", 0.0015, 0.2508, 0.3755], ["In", 0.2489, 0.0024, 0.3738], ["In", 0.9967, 0.7479, 0.3733], ["In", 0.2503, 0.5017, 0.3744], ["In", 0.5007, 0.2501, 0.3753], ["In", 0.7452, 0.9979, 0.3761], ["In", 0.4993, 0.7506, 0.3748], ["In", 0.7494, 0.4997, 0.3747], ["P", 0.125, 0.125, 0.3272], ["P", 0.375, 0.375, 0.3272], ["P", 0.125, 0.625, 0.3272], ["P", 0.375, 0.875, 0.3272], ["P", 0.625, 0.125, 0.3272], ["P", 0.875, 0.375, 0.3272], ["P", 0.625, 0.625, 0.3272], ["P", 0.875, 0.875, 0.3272], ["In", 0.0, 0.0, 0.2804], ["In", 0.25, 0.25, 0.2804], ["In", 0.0, 0.5, 0.2804], ["In", 0.25, 0.75, 0.2804], ["In", 0.5, 0.0, 0.2804], ["In", 0.75, 0.25, 0.2804], ["In", 0.5, 0.5, 0.2804], ["In", 0.75, 0.75, 0.2804], ["P", 0.125, 0.375, 0.2337], ["P", 0.375, 0.125, 0.2337], ["P", 0.125, 0.875, 0.2337], ["P", 0.375, 0.625, 0.2337], ["P", 0.625, 0.375, 0.2337], ["P", 0.875, 0.125, 0.2337], ["P", 0.625, 0.875, 0.2337], ["P", 0.875, 0.625, 0.2337], ["In", 0.0, 0.25, 0.187], ["In", 0.25, 0.0, 0.187], ["In", 0.0, 0.75, 0.187], ["In", 0.25, 0.5, 0.187], ["In", 0.5, 0.25, 0.187], ["In", 0.75, 0.0, 0.187], ["In", 0.5, 0.75, 0.187], ["In", 0.75, 0.5, 0.187], ["P", 0.125, 0.125, 0.1402], ["P", 0.375, 0.375, 0.1402], ["P", 0.125, 0.625, 0.1402], ["P", 0.375, 0.875, 0.1402], ["P", 0.625, 0.125, 0.1402], ["P", 0.875, 0.375, 0.1402], ["P", 0.625, 0.625, 0.1402], ["P", 0.875, 0.875, 0.1402], ["In", 0.0074, 0.989, 0.0943], ["In", 0.2581, 0.2453, 0.0941], ["In", 0.0094, 0.4929, 0.0935], ["In", 0.2455, 0.75, 0.0921], ["In", 0.5057, 0.9982, 0.0924], ["In", 0.7508, 0.2448, 0.0922], ["In", 0.4996, 0.5043, 0.0912], ["In", 0.7494, 0.7463, 0.0916], ["P", 0.143, 0.3755, 0.0471], ["P", 0.3782, 0.1203, 0.0464], ["P", 0.109, 0.8566, 0.0439], ["P", 0.3631, 0.6212, 0.0424], ["P", 0.6312, 0.379, 0.0452], ["P", 0.8727, 0.1021, 0.0467], ["P", 0.6262, 0.8716, 0.0418], ["P", 0.8806, 0.6133, 0.0465], ["In", 0.0312, 0.2191, 0.0139], ["In", 0.2383, 0.9928, 0.0057], ["In", 0.9881, 0.7058, 0.9871], ["In", 0.251, 0.493, 0.9874], ["In", 0.4896, 0.2637, 0.0017], ["In", 0.7957, 0.9405, 0.9957], ["In", 0.4577, 0.7794, 0.0012], ["In", 0.8022, 0.4541, 0.0017], ["O", 0.9592, 0.7071, 0.6997], ["O", 0.1699, 0.1988, 0.6946], ["O", 0.8392, 0.1151, 0.5626], ["O", 0.9467, 0.0147, 0.8451], ["O", 0.4057, 0.087, 0.5342], ["O", 0.9092, 0.3172, 0.9817], ["O", 0.6543, 0.3307, 0.7693], ["O", 0.6821, 0.4779, 0.8249], ["O", 0.5139, 0.4244, 0.8864], ["O", 0.6403, 0.3864, 0.5378], ["O", 0.2333, 0.4669, 0.727], ["Tm", 0.4749, 0.053, 0.7075], ["Tm", 0.3042, 0.5185, 0.6653], ["O", 0.1235, 0.1212, 0.6066], ["O", 0.8565, 0.0919, 0.6538], ["Tm", 0.037, 0.2727, 0.7381], ["O", 0.3639, 0.9268, 0.6836], ["Tm", 0.5381, 0.6571, 0.6576], ["O", 0.8215, 0.4772, 0.9378], ["Tm", 0.8369, 0.396, 0.6695], ["O", 0.7711, 0.0998, 0.7943], ["O", 0.2784, 0.9525, 0.598], ["O", 0.8553, 0.3202, 0.5108], ["Tm", 0.4212, 0.8827, 0.9047], ["Tm", 0.3146, 0.301, 0.7311], ["Tm", 0.8068, 0.1896, 0.9473], ["O", 0.942, 0.8073, 0.7842], ["Tm", 0.0546, 0.756, 0.6457], ["Tm", 0.7687, 0.293, 0.573], ["Tm", 0.6772, 0.7956, 0.914], ["O", 0.1539, 0.6554, 0.7774], ["O", 0.6332, 0.6366, 0.4983], ["Tm", 0.1289, 0.3965, 0.8275], ["Tm", 0.0102, 0.4976, 0.5817], ["O", 0.3515, 0.8992, 0.9699], ["O", 0.8311, 0.7944, 0.9595], ["O", 0.0026, 0.0811, 0.743], ["O", 0.0644, 0.5379, 0.8659], ["O", 0.1886, 0.0516, 0.8597], ["O", 0.1932, 0.463, 0.6069], ["Tm", 0.3426, 0.5769, 0.7762], ["Tm", 0.4699, 0.2929, 0.6329], ["O", 0.309, 0.4398, 0.8272], ["O", 0.6721, 0.676, 0.5853], ["O", 0.1233, 0.9019, 0.6756], ["O", 0.3132, 0.7376, 0.8781], ["O", 0.0575, 0.6684, 0.5892], ["Tm", 0.0956, 0.0739, 0.8033], ["O", 0.0843, 0.5519, 0.9598], ["Tm", 0.2807, 0.7923, 0.7141], ["O", 0.6733, 0.8055, 0.7824], ["Tm", 0.7485, 0.8073, 0.6219], ["O", 0.6829, 0.2999, 0.6502], ["O", 0.0249, 0.4089, 0.6786], ["Tm", 0.3551, 0.1144, 0.8293], ["Tm", 0.5167, 0.4069, 0.8155], ["Tm", 0.1369, 0.2993, 0.6375], ["Tm", 0.1491, 0.1624, 0.9095], ["O", 0.8395, 0.8618, 0.5028], ["Tm", 0.5206, 0.7196, 0.5478], ["Tm", 0.0759, 0.5597, 0.7227], ["O", 0.4582, 0.1045, 0.6409], ["O", 0.3143, 0.3344, 0.6618], ["Tm", 0.8307, 0.0956, 0.7231], ["O", 0.5755, 0.9801, 0.9087], ["Tm", 0.2904, 0.449, 0.5474], ["Tm", 0.5567, 0.1561, 0.9002], ["O", 0.8286, 0.614, 0.7875], ["O", 0.4006, 0.6565, 0.701], ["Tm", 0.707, 0.4343, 0.8887], ["Tm", 0.2293, 0.8274, 0.8239], ["Tm", 0.9594, 0.0381, 0.602], ["O", 0.1652, 0.1745, 0.5057], ["O", 0.1055, 0.6885, 0.4955], ["O", 0.3748, 0.9377, 0.8417], ["O", 0.9212, 0.8536, 0.6054], ["O", 0.8468, 0.0164, 0.9393], ["Tm", 0.9869, 0.7675, 0.5404], ["Tm", 0.69, 0.0248, 0.5412], ["Tm", 0.9496, 0.8838, 0.8985], ["Tm", 0.4541, 0.9485, 0.6013], ["O", 0.3564, 0.7686, 0.7763], ["O", 0.0118, 0.4512, 0.7731], ["Tm", 0.5879, 0.3947, 0.7119], ["Tm", 0.2266, 0.0368, 0.6549], ["O", 0.8351, 0.9161, 0.729], ["Tm", 0.8161, 0.9185, 0.8069], ["Tm", 0.6801, 0.1137, 0.6413], ["O", 0.8764, 0.3872, 0.8542], ["Tm", 0.4986, 0.8561, 0.8008], ["O", 0.5479, 0.8976, 0.5342], ["O", 0.7255, 0.2303, 0.8879], ["O", 0.9896, 0.3073, 0.591], ["O", 0.9075, 0.5927, 0.5294], ["Tm", 0.9979, 0.6566, 0.8156], ["Tm", 0.0208, 0.2646, 0.528], ["Tm", 0.8145, 0.4329, 0.7807], ["Tm", 0.3433, 0.3711, 0.9022], ["O", 0.6171, 0.2065, 0.9613], ["Tm", 0.9836, 0.4149, 0.914], ["O", 0.2435, 0.2012, 0.7845], ["O", 0.6503, 0.08, 0.7078], ["O", 0.0483, 0.9523, 0.5331], ["O", 0.6193, 0.176, 0.5785], ["Tm", 0.2277, 0.0229, 0.5396], ["O", 0.1002, 0.4311, 0.525], ["O", 0.6278, 0.1358, 0.4933], ["O", 0.9668, 0.217, 0.908], ["O", 0.4949, 0.4778, 0.6547], ["O", 0.0673, 0.7918, 0.9401], ["O", 0.6862, 0.7421, 0.6782], ["O", 0.5132, 0.2155, 0.831], ["O", 0.3633, 0.1829, 0.8962], ["O", 0.4788, 0.2337, 0.7161], ["Tm", 0.463, 0.6204, 0.8888], ["Tm", 0.6741, 0.6597, 0.8274], ["Tm", 0.7381, 0.5423, 0.5461], ["O", 0.5502, 0.7882, 0.8608], ["O", 0.3932, 0.3252, 0.5758], ["O", 0.6612, 0.618, 0.8936], ["O", 0.8267, 0.4616, 0.6009], ["O", 0.3094, 0.5456, 0.9253], ["O", 0.8061, 0.8122, 0.8644], ["O", 0.5101, 0.743, 0.9407], ["O", 0.0757, 0.7767, 0.8579], ["O", 0.3788, 0.3616, 0.4916], ["Tm", 0.0176, 0.897, 0.7329], ["O", 0.4805, 0.0289, 0.7753], ["Tm", 0.7954, 0.7328, 0.7337], ["O", 0.8636, 0.2839, 0.7255], ["O", 0.6582, 0.9545, 0.6071], ["Tm", 0.8766, 0.1974, 0.8479], ["O", 0.1686, 0.9229, 0.77], ["O", 0.4106, 0.5788, 0.5318], ["Tm", 0.6103, 0.1616, 0.7776], ["O", 0.7434, 0.4983, 0.7115], ["O", 0.361, 0.3525, 0.9707], ["O", 0.1591, 0.3362, 0.8928], ["O", 0.47, 0.766, 0.6107], ["Tm", 0.1606, 0.6593, 0.9058], ["O", 0.137, 0.116, 0.9748], ["O", 0.1827, 0.6601, 0.6778], ["O", 0.3111, 0.8903, 0.4991], ["O", 0.0241, 0.2425, 0.8083], ["O", 0.4471, 0.438, 0.7516], ["Tm", 0.5017, 0.2466, 0.5294], ["O", 0.4913, 0.598, 0.8183]]}, "definitions": "The barrier for holes is the channel's valence edge less the insulator's, and that for electrons is the insulator's conduction edge less the channel's. By our own rule, the glass's valence edge passes over one filled level for every 20 anions, which in oxides usually puts it 0.2 to 0.7 eV under the highest, and with nitrogen can put it further. Its conduction edge passes over up to as many empty levels that are spread over fewer than ten atoms.", "run_times": ["r²SCAN and HSE06 on the channel's crystal in our DFT code (8 atoms): 28 s on 16 vCPUs (AMD EPYC).", "melt, quench and vibrations of the glass with PET-MAD, 6 runs (100 atoms): 1,040 to 2,305 s each on 4 vCPUs (AMD EPYC, Intel Xeon).", "r²SCAN relaxation of the glass in our DFT code, 6 runs (100 atoms): 101 to 878 s each on 16 vCPUs (AMD EPYC, Intel Xeon).", "levels of the glass in our DFT code, once with HSE06 and twice with dielectric-dependent PBE0, 6 runs (100 atoms): 205 to 472 s each on 16 vCPUs (AMD EPYC, Intel Xeon).", "melt and quench of the insulator on the channel with PET-MAD, 10 runs (235 atoms): 949 to 1,345 s each on 16 vCPUs (AMD EPYC, Intel Xeon).", "r²SCAN relaxation of the stack in our DFT code, 10 runs (235 atoms): 316 to 780 s each on 16 vCPUs (AMD EPYC, Intel Xeon)."]}